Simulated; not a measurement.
{"material": "amorphous Sr₀.₈Al₀.₂O₁.₁ on 4H-SiC", "family": "amorphous insulators on GaN and silicon carbide", "design": {"channel": "4H-SiC", "host": "Sr", "guest": "Al", "share": 0.2, "nitrogen": 0}, "what": "one periodic stack of amorphous Sr₀.₈Al₀.₂O₁.₁ and 4H-SiC(0001), with two interfaces", "formula": "Al10Sr40C120H24O67Si120", "method": "Quenched from the melt with the learned potential PET-MAD, and partly relaxed in r²SCAN with the channel's inner planes held. The barriers use this stack's line-up, HSE06 edges for the channel, and dielectric-dependent PBE0 edges for the vibrating glass. The channel is two mirrored halves, whose backs are capped with hydrogen and face each other across a gap.", "check_against_measurements": {"summary": "Barriers for holes were compared with 18 photoemission values from three groups, mostly of simple oxides on GaN. A change of insulator within one group's values was 0.63 eV off, against 1.03 eV for predicting no change, but among the metal oxides alone it was hardly better than predicting no change. Barriers for electrons failed the same check (1.6 eV off, no better than no change), and oxynitrides, the interface's own dipole and the other properties are unchecked.", "properties": {"barrier for holes": {"bar": "missed, with an error in a change of 0.63 eV, where 0.5 was allowed and predicting no change gives 1.03", "least_change_taken_as_resolved": "0.65 eV"}}, "failed": {"barrier for electrons": "an error in a change of 1.63 eV, against a bar of 0.50 and 1.60 for predicting no change"}}, "known_limit": "Against 12 measured cases on GaN and SiC, ten of this method's conduction edges were within about 0.8 eV, as often high as low. MgO's was about 3 eV too low, and that of an oxide of Al and Ti 1.5 eV too high. So a change in the barrier for electrons between insulators was no better than predicting none.", "caveats": ["By our own rule, a cell is partly crystallised if its cations' strongest Bragg peak is over half a perfect crystal's. Glassy ones have 0.15 to 0.4 of it, and some lie between.", "The hybrid's gaps of these glasses can miss those of real films by about 2 eV either way. Silica's is 9.9 eV against a measured 8.9 (Afanas'ev and Stesmans, 2000), and MgO's barriers on GaN are 2.3 eV for holes and 0.1 for electrons, against a measured 1.2 and 2.8 (Supardan and colleagues, 2019)."], "quench_ps": 13.8, "partly_crystallised": false, "strongest_bragg_peak_of_the_cations": 0.221, "barriers_ev": {"electrons": 0.731, "holes": 1.103}, "r2scan_gap_at_one_k_point_ev": 1.594, "largest_force_left_ev_angstrom": 0.22, "structure_from_learned_potential": {"lattice_angstrom": [[9.228, 5.328, 0.0], [-9.228, 5.328, 0.0], [0.0, 0.0, 51.386]], "sites_fractional": [["Si", 0.0028, 0.5094, 0.5347], ["Si", 0.1695, 0.8379, 0.5241], ["Si", 0.0049, 0.005, 0.5347], ["Si", 0.1623, 0.336, 0.5356], ["Si", 0.3363, 0.6671, 0.5239], ["Si", 0.3361, 0.1668, 0.5349], ["Si", 0.4985, 0.5007, 0.535], ["Si", 0.6719, 0.8336, 0.5338], ["Si", 0.4925, 0.9894, 0.5345], ["Si", 0.6672, 0.3321, 0.5365], ["Si", 0.8285, 0.6635, 0.5346], ["Si", 0.8294, 0.1628, 0.5361], ["C", 0.1693, 0.6694, 0.5196], ["C", 0.3361, 0.0029, 0.5198], ["C", 0.1699, 0.1713, 0.5221], ["C", 0.3307, 0.4974, 0.5209], ["C", 0.5037, 0.8329, 0.5199], ["C", 0.5014, 0.3344, 0.5224], ["C", 0.6656, 0.6651, 0.5211], ["C", 0.8369, 0.0015, 0.5215], ["C", 0.6614, 0.1613, 0.523], ["C", 0.8332, 0.5, 0.522], ["C", 0.999, 0.8327, 0.5214], ["C", 0.9968, 0.3363, 0.5227], ["Si", 0.1659, 0.6659, 0.4824], ["Si", 0.3351, 0.0023, 0.4833], ["Si", 0.1669, 0.1681, 0.4852], ["Si", 0.333, 0.4981, 0.4837], ["Si", 0.5023, 0.8346, 0.4833], ["Si", 0.5009, 0.334, 0.4854], ["Si", 0.6666, 0.6657, 0.4847], ["Si", 0.8345, 0.0011, 0.485], ["Si", 0.6661, 0.1663, 0.4856], ["Si", 0.8319, 0.4985, 0.4852], ["Si", 0.9985, 0.8334, 0.4838], ["Si", 0.9981, 0.3328, 0.4855], ["C", 0.1667, 0.5, 0.4722], ["C", 0.3333, 0.8333, 0.4722], ["C", 0.1667, 1.0, 0.4722], ["C", 0.3333, 0.3333, 0.4722], ["C", 0.5, 0.6667, 0.4722], ["C", 0.5, 0.1667, 0.4722], ["C", 0.6667, 0.5, 0.4722], ["C", 0.8333, 0.8333, 0.4722], ["C", 0.6667, 1.0, 0.4722], ["C", 0.8333, 0.3333, 0.4722], ["C", 0.0, 0.6667, 0.4722], ["C", 0.0, 0.1667, 0.4722], ["Si", 0.1667, 0.5, 0.4353], ["Si", 0.3333, 0.8333, 0.4353], ["Si", 0.1667, 1.0, 0.4353], ["Si", 0.3333, 0.3333, 0.4353], ["Si", 0.5, 0.6667, 0.4353], ["Si", 0.5, 0.1667, 0.4353], ["Si", 0.6667, 0.5, 0.4353], ["Si", 0.8333, 0.8333, 0.4353], ["Si", 0.6667, 1.0, 0.4353], ["Si", 0.8333, 0.3333, 0.4353], ["Si", 0.0, 0.6667, 0.4353], ["Si", 0.0, 0.1667, 0.4353], ["C", 0.1667, 0.6667, 0.423], ["C", 0.3333, 0.0, 0.423], ["C", 0.1667, 0.1667, 0.423], ["C", 0.3333, 0.5, 0.423], ["C", 0.5, 0.8333, 0.423], ["C", 0.5, 0.3333, 0.423], ["C", 0.6667, 0.6667, 0.423], ["C", 0.8333, 0.0, 0.423], ["C", 0.6667, 0.1667, 0.423], ["C", 0.8333, 0.5, 0.423], ["C", 0.0, 0.8333, 0.423], ["C", 0.0, 0.3333, 0.423], ["Si", 0.1667, 0.6667, 0.3863], ["Si", 0.3333, 0.0, 0.3863], ["Si", 0.1667, 0.1667, 0.3863], ["Si", 0.3333, 0.5, 0.3863], ["Si", 0.5, 0.8333, 0.3863], ["Si", 0.5, 0.3333, 0.3863], ["Si", 0.6667, 0.6667, 0.3863], ["Si", 0.8333, 0.0, 0.3863], ["Si", 0.6667, 0.1667, 0.3863], ["Si", 0.8333, 0.5, 0.3863], ["Si", 0.0, 0.8333, 0.3863], ["Si", 0.0, 0.3333, 0.3863], ["C", 1.0, 0.5, 0.3742], ["C", 0.1667, 0.8333, 0.3742], ["C", 0.0, 0.0, 0.3742], ["C", 0.1667, 0.3333, 0.3742], ["C", 0.3333, 0.6667, 0.3742], ["C", 0.3333, 0.1667, 0.3742], ["C", 0.5, 0.5, 0.3742], ["C", 0.6667, 0.8333, 0.3742], ["C", 0.5, 1.0, 0.3742], ["C", 0.6667, 0.3333, 0.3742], ["C", 0.8333, 0.6667, 0.3742], ["C", 0.8333, 0.1667, 0.3742], ["Si", 1.0, 0.5, 0.3373], ["Si", 0.1667, 0.8333, 0.3373], ["Si", 0.0, 0.0, 0.3373], ["Si", 0.1667, 0.3333, 0.3373], ["Si", 0.3333, 0.6667, 0.3373], ["Si", 0.3333, 0.1667, 0.3373], ["Si", 0.5, 0.5, 0.3373], ["Si", 0.6667, 0.8333, 0.3373], ["Si", 0.5, 1.0, 0.3373], ["Si", 0.6667, 0.3333, 0.3373], ["Si", 0.8333, 0.6667, 0.3373], ["Si", 0.8333, 0.1667, 0.3373], ["C", 0.1667, 0.6667, 0.325], ["C", 0.3333, 0.0, 0.325], ["C", 0.1667, 0.1667, 0.325], ["C", 0.3333, 0.5, 0.325], ["C", 0.5, 0.8333, 0.325], ["C", 0.5, 0.3333, 0.325], ["C", 0.6667, 0.6667, 0.325], ["C", 0.8333, 0.0, 0.325], ["C", 0.6667, 0.1667, 0.325], ["C", 0.8333, 0.5, 0.325], ["C", 0.0, 0.8333, 0.325], ["C", 0.0, 0.3333, 0.325], ["H", 0.1667, 0.6667, 0.3042], ["H", 0.3333, 0.0, 0.3042], ["H", 0.1667, 0.1667, 0.3042], ["H", 0.3333, 0.5, 0.3042], ["H", 0.5, 0.8333, 0.3042], ["H", 0.5, 0.3333, 0.3042], ["H", 0.6667, 0.6667, 0.3042], ["H", 0.8333, 0.0, 0.3042], ["H", 0.6667, 0.1667, 0.3042], ["H", 0.8333, 0.5, 0.3042], ["H", 0.0, 0.8333, 0.3042], ["H", 0.0, 0.3333, 0.3042], ["Si", 0.9984, 0.5021, 0.0001], ["Si", 0.1679, 0.8371, 0.9985], ["Si", 0.9954, 0.0002, 0.9994], ["Si", 0.1674, 0.3374, 0.9984], ["Si", 0.3313, 0.6702, 0.0002], ["Si", 0.3322, 0.1666, 0.0065], ["Si", 0.4991, 0.5061, 0.9987], ["Si", 0.6652, 0.8348, 0.9992], ["Si", 0.5077, 0.0065, 0.9993], ["Si", 0.6696, 0.3353, 0.0001], ["Si", 0.8336, 0.6693, 0.9994], ["Si", 0.8391, 0.168, 0.9997], ["C", 0.1653, 0.6697, 0.0119], ["C", 0.336, 0.0016, 0.0123], ["C", 0.1653, 0.1686, 0.0117], ["C", 0.3327, 0.5018, 0.0118], ["C", 0.4995, 0.836, 0.0122], ["C", 0.5002, 0.3366, 0.0109], ["C", 0.6664, 0.6677, 0.0117], ["C", 0.8314, 0.9991, 0.0126], ["C", 0.6721, 0.1715, 0.0122], ["C", 0.8325, 0.5027, 0.0126], ["C", 0.0005, 0.836, 0.0114], ["C", 0.0033, 0.3371, 0.0121], ["Si", 0.1662, 0.6671, 0.0487], ["Si", 0.3336, 0.9992, 0.0495], ["Si", 0.1656, 0.167, 0.0494], ["Si", 0.3331, 0.5006, 0.0487], ["Si", 0.5003, 0.8339, 0.0488], ["Si", 0.5008, 0.3349, 0.0493], ["Si", 0.6666, 0.6671, 0.0486], ["Si", 0.8323, 0.9991, 0.0489], ["Si", 0.6684, 0.1675, 0.0489], ["Si", 0.8335, 0.5005, 0.0491], ["Si", 0.9996, 0.8333, 0.0485], ["Si", 0.0008, 0.3344, 0.0488], ["C", 0.1667, 0.5, 0.0611], ["C", 0.3333, 0.8333, 0.0611], ["C", 0.1667, 1.0, 0.0611], ["C", 0.3333, 0.3333, 0.0611], ["C", 0.5, 0.6667, 0.0611], ["C", 0.5, 0.1667, 0.0611], ["C", 0.6667, 0.5, 0.0611], ["C", 0.8333, 0.8333, 0.0611], ["C", 0.6667, 1.0, 0.0611], ["C", 0.8333, 0.3333, 0.0611], ["C", 0.0, 0.6667, 0.0611], ["C", 0.0, 0.1667, 0.0611], ["Si", 0.1667, 0.5, 0.098], ["Si", 0.3333, 0.8333, 0.098], ["Si", 0.1667, 1.0, 0.098], ["Si", 0.3333, 0.3333, 0.098], ["Si", 0.5, 0.6667, 0.098], ["Si", 0.5, 0.1667, 0.098], ["Si", 0.6667, 0.5, 0.098], ["Si", 0.8333, 0.8333, 0.098], ["Si", 0.6667, 1.0, 0.098], ["Si", 0.8333, 0.3333, 0.098], ["Si", 0.0, 0.6667, 0.098], ["Si", 0.0, 0.1667, 0.098], ["C", 0.1667, 0.6667, 0.1103], ["C", 0.3333, 0.0, 0.1103], ["C", 0.1667, 0.1667, 0.1103], ["C", 0.3333, 0.5, 0.1103], ["C", 0.5, 0.8333, 0.1103], ["C", 0.5, 0.3333, 0.1103], ["C", 0.6667, 0.6667, 0.1103], ["C", 0.8333, 0.0, 0.1103], ["C", 0.6667, 0.1667, 0.1103], ["C", 0.8333, 0.5, 0.1103], ["C", 0.0, 0.8333, 0.1103], ["C", 0.0, 0.3333, 0.1103], ["Si", 0.1667, 0.6667, 0.147], ["Si", 0.3333, 0.0, 0.147], ["Si", 0.1667, 0.1667, 0.147], ["Si", 0.3333, 0.5, 0.147], ["Si", 0.5, 0.8333, 0.147], ["Si", 0.5, 0.3333, 0.147], ["Si", 0.6667, 0.6667, 0.147], ["Si", 0.8333, 0.0, 0.147], ["Si", 0.6667, 0.1667, 0.147], ["Si", 0.8333, 0.5, 0.147], ["Si", 0.0, 0.8333, 0.147], ["Si", 0.0, 0.3333, 0.147], ["C", 1.0, 0.5, 0.1591], ["C", 0.1667, 0.8333, 0.1591], ["C", 0.0, 0.0, 0.1591], ["C", 0.1667, 0.3333, 0.1591], ["C", 0.3333, 0.6667, 0.1591], ["C", 0.3333, 0.1667, 0.1591], ["C", 0.5, 0.5, 0.1591], ["C", 0.6667, 0.8333, 0.1591], ["C", 0.5, 1.0, 0.1591], ["C", 0.6667, 0.3333, 0.1591], ["C", 0.8333, 0.6667, 0.1591], ["C", 0.8333, 0.1667, 0.1591], ["Si", 1.0, 0.5, 0.196], ["Si", 0.1667, 0.8333, 0.196], ["Si", 0.0, 0.0, 0.196], ["Si", 0.1667, 0.3333, 0.196], ["Si", 0.3333, 0.6667, 0.196], ["Si", 0.3333, 0.1667, 0.196], ["Si", 0.5, 0.5, 0.196], ["Si", 0.6667, 0.8333, 0.196], ["Si", 0.5, 1.0, 0.196], ["Si", 0.6667, 0.3333, 0.196], ["Si", 0.8333, 0.6667, 0.196], ["Si", 0.8333, 0.1667, 0.196], ["C", 0.1667, 0.6667, 0.2083], ["C", 0.3333, 0.0, 0.2083], ["C", 0.1667, 0.1667, 0.2083], ["C", 0.3333, 0.5, 0.2083], ["C", 0.5, 0.8333, 0.2083], ["C", 0.5, 0.3333, 0.2083], ["C", 0.6667, 0.6667, 0.2083], ["C", 0.8333, 0.0, 0.2083], ["C", 0.6667, 0.1667, 0.2083], ["C", 0.8333, 0.5, 0.2083], ["C", 0.0, 0.8333, 0.2083], ["C", 0.0, 0.3333, 0.2083], ["H", 0.1667, 0.6667, 0.2291], ["H", 0.3333, 0.0, 0.2291], ["H", 0.1667, 0.1667, 0.2291], ["H", 0.3333, 0.5, 0.2291], ["H", 0.5, 0.8333, 0.2291], ["H", 0.5, 0.3333, 0.2291], ["H", 0.6667, 0.6667, 0.2291], ["H", 0.8333, 0.0, 0.2291], ["H", 0.6667, 0.1667, 0.2291], ["H", 0.8333, 0.5, 0.2291], ["H", 0.0, 0.8333, 0.2291], ["H", 0.0, 0.3333, 0.2291], ["Sr", 0.3888, 0.7662, 0.8761], ["Sr", 0.7053, 0.181, 0.9366], ["Sr", 0.6666, 0.6878, 0.8993], ["O", 0.4261, 0.8561, 0.6221], ["Sr", 0.1183, 0.5041, 0.9301], ["O", 0.9818, 0.5027, 0.9684], ["Sr", 0.4192, 0.6068, 0.7088], ["Sr", 0.7833, 0.7986, 0.8409], ["O", 0.6624, 0.8334, 0.5645], ["O", 0.0048, 0.2094, 0.6249], ["O", 0.133, 0.1887, 0.8546], ["O", 0.44, 0.2629, 0.6258], ["Al", 0.7231, 0.7942, 0.7352], ["O", 0.1817, 0.8508, 0.9675], ["Sr", 0.9502, 0.0782, 0.8886], ["O", 0.612, 0.7317, 0.6197], ["O", 0.6972, 0.6987, 0.7062], ["Sr", 0.0117, 0.7005, 0.8717], ["Sr", 0.6013, 0.7919, 0.7887], ["O", 0.1646, 0.3526, 0.5667], ["O", 0.1274, 0.1269, 0.9253], ["O", 0.3157, 0.9153, 0.8496], ["Sr", 0.5598, 0.0883, 0.8319], ["Sr", 0.2682, 0.4691, 0.7735], ["O", 0.1985, 0.1237, 0.7024], ["O", 0.2506, 0.7052, 0.767], ["Sr", 0.0262, 0.8659, 0.9354], ["Al", 0.8815, 0.4957, 0.6471], ["O", 0.6726, 0.3356, 0.568], ["O", 0.2201, 0.6742, 0.7102], ["O", 0.4974, 0.21, 0.7208], ["Sr", 0.4015, 0.4398, 0.8506], ["Sr", 0.9669, 0.362, 0.5931], ["O", 0.4913, 0.2658, 0.8441], ["O", 0.5669, 0.6056, 0.8179], ["O", 0.0533, 0.9503, 0.6176], ["Sr", 0.0239, 0.848, 0.7039], ["Sr", 0.6936, 0.4883, 0.7247], ["O", 0.9848, 0.7423, 0.8172], ["O", 0.0986, 0.2838, 0.7979], ["O", 0.9745, 0.648, 0.7376], ["Al", 0.8282, 0.5037, 0.954], ["O", 0.4677, 0.4259, 0.8961], ["O", 0.4626, 0.7009, 0.9217], ["O", 0.9406, 0.8536, 0.8912], ["O", 0.7845, 0.4741, 0.6768], ["O", 0.9274, 0.2075, 0.6795], ["Sr", 0.6421, 0.3583, 0.8859], ["Al", 0.8693, 0.1989, 0.6461], ["O", 0.6952, 0.668, 0.7595], ["Sr", 0.6519, 0.6204, 0.6616], ["O", 0.6622, 0.8784, 0.8708], ["O", 0.7526, 0.5783, 0.8627], ["Sr", 0.2956, 0.0927, 0.876], ["Sr", 0.4387, 0.7117, 0.5854], ["Sr", 0.1413, 0.1326, 0.657], ["O", 0.9517, 0.2386, 0.9221], ["Sr", 0.5209, 0.1204, 0.5976], ["Sr", 0.548, 0.2512, 0.6662], ["Sr", 0.0407, 0.3514, 0.8394], ["O", 0.589, 0.8449, 0.7352], ["Sr", 0.2662, 0.7493, 0.6611], ["Al", 0.126, 0.6199, 0.7411], ["O", 0.0385, 0.5621, 0.5648], ["Sr", 0.2211, 0.2093, 0.5955], ["O", 0.4819, 0.5074, 0.5659], ["Al", 0.4894, 0.6748, 0.9537], ["Al", 0.0201, 0.1725, 0.948], ["O", 0.8605, 0.1666, 0.9688], ["Sr", 0.9847, 0.4456, 0.6961], ["Sr", 0.0672, 0.8053, 0.584], ["O", 0.6477, 0.8175, 0.9678], ["O", 0.0631, 0.427, 0.7418], ["Sr", 0.7123, 0.4731, 0.8211], ["O", 0.6756, 0.3496, 0.9682], ["O", 0.1761, 0.7228, 0.9061], ["O", 0.8784, 0.6404, 0.6297], ["O", 0.8335, 0.6739, 0.5657], ["O", 0.9939, 0.0138, 0.9682], ["O", 0.4696, 0.1275, 0.9119], ["Sr", 0.2129, 0.7458, 0.8147], ["O", 0.3413, 0.1418, 0.5655], ["O", 0.7141, 0.0225, 0.6425], ["Sr", 0.4485, 0.9555, 0.7472], ["O", 0.1368, 0.8708, 0.6625], ["O", 0.4918, 0.5162, 0.9666], ["O", 0.8585, 0.9543, 0.8003], ["O", 0.8373, 0.6615, 0.9672], ["O", 0.5209, 0.0233, 0.9686], ["O", 0.5108, 0.763, 0.6692], ["Sr", 0.7442, 0.9505, 0.6882], ["Sr", 0.362, 0.8813, 0.9354], ["O", 0.2402, 0.5818, 0.8438], ["O", 0.825, 0.4722, 0.9215], ["Sr", 0.0608, 0.2017, 0.727], ["O", 0.3232, 0.3635, 0.7365], ["O", 0.019, 0.9989, 0.5657], ["O", 0.3333, 0.6674, 0.9683], ["O", 0.9003, 0.9455, 0.7342], ["O", 0.7953, 0.3131, 0.6342], ["O", 0.884, 0.8672, 0.6645], ["Sr", 0.3807, 0.2914, 0.9349], ["Al", 0.5652, 0.8442, 0.6379], ["O", 0.8065, 0.2955, 0.8228], ["Sr", 0.9348, 0.7908, 0.7743], ["Sr", 0.1124, 0.0866, 0.8142], ["Sr", 0.8368, 0.9647, 0.5986], ["O", 0.5648, 0.0056, 0.7881], ["O", 0.4609, 0.4003, 0.6883], ["Sr", 0.8391, 0.1713, 0.7863], ["Sr", 0.6503, 0.5157, 0.5963], ["Al", 0.9855, 0.8242, 0.643], ["O", 0.1631, 0.3264, 0.9665], ["Al", 0.3693, 0.2665, 0.7134], ["O", 0.0557, 0.5299, 0.6524], ["O", 0.8264, 0.1551, 0.5673], ["O", 0.4499, 0.9391, 0.5642]]}, "structure_after_r2scan": {"lattice_angstrom": [[9.228, 5.328, 0.0], [-9.228, 5.328, 0.0], [0.0, 0.0, 51.386]], "sites_fractional": [["Si", 0.0022, 0.508, 0.5347], ["Si", 0.1689, 0.8367, 0.5243], ["Si", 0.0034, 0.0036, 0.5349], ["Si", 0.1614, 0.3343, 0.5359], ["Si", 0.3351, 0.6665, 0.524], ["Si", 0.3344, 0.1653, 0.5349], ["Si", 0.4984, 0.4995, 0.5348], ["Si", 0.6693, 0.8315, 0.5337], ["Si", 0.4905, 0.9873, 0.5341], ["Si", 0.667, 0.3312, 0.5361], ["Si", 0.828, 0.6624, 0.5347], ["Si", 0.8274, 0.1609, 0.5359], ["C", 0.168, 0.6681, 0.5192], ["C", 0.3345, 0.0018, 0.5198], ["C", 0.1686, 0.1701, 0.5223], ["C", 0.3298, 0.4969, 0.5211], ["C", 0.5025, 0.8318, 0.5196], ["C", 0.5005, 0.3331, 0.5224], ["C", 0.6652, 0.6643, 0.5211], ["C", 0.8353, 0.9999, 0.5217], ["C", 0.6605, 0.1602, 0.5228], ["C", 0.8329, 0.4992, 0.5219], ["C", 0.9985, 0.8319, 0.5216], ["C", 0.996, 0.3346, 0.5229], ["Si", 0.1657, 0.6657, 0.4822], ["Si", 0.3347, 0.0021, 0.4833], ["Si", 0.1666, 0.168, 0.4854], ["Si", 0.333, 0.4982, 0.4838], ["Si", 0.5021, 0.8341, 0.4832], ["Si", 0.5007, 0.3337, 0.4855], ["Si", 0.6666, 0.6653, 0.4849], ["Si", 0.8344, 0.0007, 0.4852], ["Si", 0.6656, 0.1657, 0.4857], ["Si", 0.8318, 0.4983, 0.4853], ["Si", 0.9987, 0.8333, 0.4839], ["Si", 0.9977, 0.3323, 0.4857], ["C", 0.1667, 0.5, 0.4722], ["C", 0.3333, 0.8333, 0.4722], ["C", 0.1667, 1.0, 0.4722], ["C", 0.3333, 0.3333, 0.4722], ["C", 0.5, 0.6667, 0.4722], ["C", 0.5, 0.1667, 0.4722], ["C", 0.6667, 0.5, 0.4722], ["C", 0.8333, 0.8333, 0.4722], ["C", 0.6667, 1.0, 0.4722], ["C", 0.8333, 0.3333, 0.4722], ["C", 0.0, 0.6667, 0.4722], ["C", 0.0, 0.1667, 0.4722], ["Si", 0.1667, 0.5, 0.4353], ["Si", 0.3333, 0.8333, 0.4353], ["Si", 0.1667, 1.0, 0.4353], ["Si", 0.3333, 0.3333, 0.4353], ["Si", 0.5, 0.6667, 0.4353], ["Si", 0.5, 0.1667, 0.4353], ["Si", 0.6667, 0.5, 0.4353], ["Si", 0.8333, 0.8333, 0.4353], ["Si", 0.6667, 1.0, 0.4353], ["Si", 0.8333, 0.3333, 0.4353], ["Si", 0.0, 0.6667, 0.4353], ["Si", 0.0, 0.1667, 0.4353], ["C", 0.1667, 0.6667, 0.423], ["C", 0.3333, 0.0, 0.423], ["C", 0.1667, 0.1667, 0.423], ["C", 0.3333, 0.5, 0.423], ["C", 0.5, 0.8333, 0.423], ["C", 0.5, 0.3333, 0.423], ["C", 0.6667, 0.6667, 0.423], ["C", 0.8333, 0.0, 0.423], ["C", 0.6667, 0.1667, 0.423], ["C", 0.8333, 0.5, 0.423], ["C", 0.0, 0.8333, 0.423], ["C", 0.0, 0.3333, 0.423], ["Si", 0.1667, 0.6667, 0.3863], ["Si", 0.3333, 0.0, 0.3863], ["Si", 0.1667, 0.1667, 0.3863], ["Si", 0.3333, 0.5, 0.3863], ["Si", 0.5, 0.8333, 0.3863], ["Si", 0.5, 0.3333, 0.3863], ["Si", 0.6667, 0.6667, 0.3863], ["Si", 0.8333, 0.0, 0.3863], ["Si", 0.6667, 0.1667, 0.3863], ["Si", 0.8333, 0.5, 0.3863], ["Si", 0.0, 0.8333, 0.3863], ["Si", 0.0, 0.3333, 0.3863], ["C", 1.0, 0.5, 0.3742], ["C", 0.1667, 0.8333, 0.3742], ["C", 0.0, 0.0, 0.3742], ["C", 0.1667, 0.3333, 0.3742], ["C", 0.3333, 0.6667, 0.3742], ["C", 0.3333, 0.1667, 0.3742], ["C", 0.5, 0.5, 0.3742], ["C", 0.6667, 0.8333, 0.3742], ["C", 0.5, 1.0, 0.3742], ["C", 0.6667, 0.3333, 0.3742], ["C", 0.8333, 0.6667, 0.3742], ["C", 0.8333, 0.1667, 0.3742], ["Si", 1.0, 0.5, 0.3373], ["Si", 0.1667, 0.8333, 0.3373], ["Si", 0.0, 0.0, 0.3373], ["Si", 0.1667, 0.3333, 0.3373], ["Si", 0.3333, 0.6667, 0.3373], ["Si", 0.3333, 0.1667, 0.3373], ["Si", 0.5, 0.5, 0.3373], ["Si", 0.6667, 0.8333, 0.3373], ["Si", 0.5, 1.0, 0.3373], ["Si", 0.6667, 0.3333, 0.3373], ["Si", 0.8333, 0.6667, 0.3373], ["Si", 0.8333, 0.1667, 0.3373], ["C", 0.1667, 0.6667, 0.325], ["C", 0.3333, 0.0, 0.325], ["C", 0.1667, 0.1667, 0.325], ["C", 0.3333, 0.5, 0.325], ["C", 0.5, 0.8333, 0.325], ["C", 0.5, 0.3333, 0.325], ["C", 0.6667, 0.6667, 0.325], ["C", 0.8333, 0.0, 0.325], ["C", 0.6667, 0.1667, 0.325], ["C", 0.8333, 0.5, 0.325], ["C", 0.0, 0.8333, 0.325], ["C", 0.0, 0.3333, 0.325], ["H", 0.1667, 0.6667, 0.3042], ["H", 0.3333, 0.0, 0.3042], ["H", 0.1667, 0.1667, 0.3042], ["H", 0.3333, 0.5, 0.3042], ["H", 0.5, 0.8333, 0.3042], ["H", 0.5, 0.3333, 0.3042], ["H", 0.6667, 0.6667, 0.3042], ["H", 0.8333, 0.0, 0.3042], ["H", 0.6667, 0.1667, 0.3042], ["H", 0.8333, 0.5, 0.3042], ["H", 0.0, 0.8333, 0.3042], ["H", 0.0, 0.3333, 0.3042], ["Si", 0.9976, 0.4999, 0.001], ["Si", 0.1666, 0.8342, 0.9982], ["Si", 0.9941, 0.9974, 0.9996], ["Si", 0.1661, 0.3353, 0.9985], ["Si", 0.3308, 0.6679, 0.0001], ["Si", 0.3308, 0.1641, 0.0069], ["Si", 0.4982, 0.5038, 0.9987], ["Si", 0.6645, 0.833, 0.9995], ["Si", 0.5055, 0.003, 0.9991], ["Si", 0.6672, 0.332, 0.0005], ["Si", 0.8321, 0.6669, 0.9996], ["Si", 0.8386, 0.1664, 0.9999], ["C", 0.1653, 0.668, 0.0119], ["C", 0.3344, 0.9992, 0.0121], ["C", 0.164, 0.1664, 0.0117], ["C", 0.3319, 0.4998, 0.0117], ["C", 0.4986, 0.8339, 0.0123], ["C", 0.4986, 0.3346, 0.0111], ["C", 0.6658, 0.6658, 0.0118], ["C", 0.8308, 0.9976, 0.0126], ["C", 0.6703, 0.1683, 0.0121], ["C", 0.8308, 0.5003, 0.0129], ["C", 0.9996, 0.8337, 0.0113], ["C", 0.0025, 0.3352, 0.0124], ["Si", 0.1663, 0.6669, 0.0486], ["Si", 0.3333, 0.9988, 0.0494], ["Si", 0.1654, 0.1665, 0.0494], ["Si", 0.3328, 0.5002, 0.0485], ["Si", 0.5002, 0.8336, 0.0487], ["Si", 0.5003, 0.3344, 0.0494], ["Si", 0.6664, 0.6668, 0.0486], ["Si", 0.832, 0.9986, 0.0489], ["Si", 0.6682, 0.1668, 0.0487], ["Si", 0.8331, 0.5, 0.0491], ["Si", 0.9993, 0.8327, 0.0484], ["Si", 0.0008, 0.3341, 0.0488], ["C", 0.1667, 0.5, 0.0611], ["C", 0.3333, 0.8333, 0.0611], ["C", 0.1667, 1.0, 0.0611], ["C", 0.3333, 0.3333, 0.0611], ["C", 0.5, 0.6667, 0.0611], ["C", 0.5, 0.1667, 0.0611], ["C", 0.6667, 0.5, 0.0611], ["C", 0.8333, 0.8333, 0.0611], ["C", 0.6667, 1.0, 0.0611], ["C", 0.8333, 0.3333, 0.0611], ["C", 0.0, 0.6667, 0.0611], ["C", 0.0, 0.1667, 0.0611], ["Si", 0.1667, 0.5, 0.098], ["Si", 0.3333, 0.8333, 0.098], ["Si", 0.1667, 1.0, 0.098], ["Si", 0.3333, 0.3333, 0.098], ["Si", 0.5, 0.6667, 0.098], ["Si", 0.5, 0.1667, 0.098], ["Si", 0.6667, 0.5, 0.098], ["Si", 0.8333, 0.8333, 0.098], ["Si", 0.6667, 1.0, 0.098], ["Si", 0.8333, 0.3333, 0.098], ["Si", 0.0, 0.6667, 0.098], ["Si", 0.0, 0.1667, 0.098], ["C", 0.1667, 0.6667, 0.1103], ["C", 0.3333, 0.0, 0.1103], ["C", 0.1667, 0.1667, 0.1103], ["C", 0.3333, 0.5, 0.1103], ["C", 0.5, 0.8333, 0.1103], ["C", 0.5, 0.3333, 0.1103], ["C", 0.6667, 0.6667, 0.1103], ["C", 0.8333, 0.0, 0.1103], ["C", 0.6667, 0.1667, 0.1103], ["C", 0.8333, 0.5, 0.1103], ["C", 0.0, 0.8333, 0.1103], ["C", 0.0, 0.3333, 0.1103], ["Si", 0.1667, 0.6667, 0.147], ["Si", 0.3333, 0.0, 0.147], ["Si", 0.1667, 0.1667, 0.147], ["Si", 0.3333, 0.5, 0.147], ["Si", 0.5, 0.8333, 0.147], ["Si", 0.5, 0.3333, 0.147], ["Si", 0.6667, 0.6667, 0.147], ["Si", 0.8333, 0.0, 0.147], ["Si", 0.6667, 0.1667, 0.147], ["Si", 0.8333, 0.5, 0.147], ["Si", 0.0, 0.8333, 0.147], ["Si", 0.0, 0.3333, 0.147], ["C", 1.0, 0.5, 0.1591], ["C", 0.1667, 0.8333, 0.1591], ["C", 0.0, 0.0, 0.1591], ["C", 0.1667, 0.3333, 0.1591], ["C", 0.3333, 0.6667, 0.1591], ["C", 0.3333, 0.1667, 0.1591], ["C", 0.5, 0.5, 0.1591], ["C", 0.6667, 0.8333, 0.1591], ["C", 0.5, 1.0, 0.1591], ["C", 0.6667, 0.3333, 0.1591], ["C", 0.8333, 0.6667, 0.1591], ["C", 0.8333, 0.1667, 0.1591], ["Si", 1.0, 0.5, 0.196], ["Si", 0.1667, 0.8333, 0.196], ["Si", 0.0, 0.0, 0.196], ["Si", 0.1667, 0.3333, 0.196], ["Si", 0.3333, 0.6667, 0.196], ["Si", 0.3333, 0.1667, 0.196], ["Si", 0.5, 0.5, 0.196], ["Si", 0.6667, 0.8333, 0.196], ["Si", 0.5, 1.0, 0.196], ["Si", 0.6667, 0.3333, 0.196], ["Si", 0.8333, 0.6667, 0.196], ["Si", 0.8333, 0.1667, 0.196], ["C", 0.1667, 0.6667, 0.2083], ["C", 0.3333, 0.0, 0.2083], ["C", 0.1667, 0.1667, 0.2083], ["C", 0.3333, 0.5, 0.2083], ["C", 0.5, 0.8333, 0.2083], ["C", 0.5, 0.3333, 0.2083], ["C", 0.6667, 0.6667, 0.2083], ["C", 0.8333, 0.0, 0.2083], ["C", 0.6667, 0.1667, 0.2083], ["C", 0.8333, 0.5, 0.2083], ["C", 0.0, 0.8333, 0.2083], ["C", 0.0, 0.3333, 0.2083], ["H", 0.1667, 0.6667, 0.2291], ["H", 0.3333, 0.0, 0.2291], ["H", 0.1667, 0.1667, 0.2291], ["H", 0.3333, 0.5, 0.2291], ["H", 0.5, 0.8333, 0.2291], ["H", 0.5, 0.3333, 0.2291], ["H", 0.6667, 0.6667, 0.2291], ["H", 0.8333, 0.0, 0.2291], ["H", 0.6667, 0.1667, 0.2291], ["H", 0.8333, 0.5, 0.2291], ["H", 0.0, 0.8333, 0.2291], ["H", 0.0, 0.3333, 0.2291], ["Sr", 0.3661, 0.6969, 0.8741], ["Sr", 0.7023, 0.1724, 0.9376], ["Sr", 0.6631, 0.6944, 0.8985], ["O", 0.3974, 0.8322, 0.6212], ["Sr", 0.0957, 0.4828, 0.9313], ["O", 0.9792, 0.4992, 0.9695], ["Sr", 0.3641, 0.5547, 0.7044], ["Sr", 0.7944, 0.7473, 0.8408], ["O", 0.6538, 0.8287, 0.5644], ["O", 0.9865, 0.1987, 0.6252], ["O", 0.149, 0.183, 0.8488], ["O", 0.4574, 0.2772, 0.6218], ["Al", 0.698, 0.7822, 0.7374], ["O", 0.1787, 0.8456, 0.9671], ["Sr", 0.9932, 0.0906, 0.8871], ["O", 0.5988, 0.7229, 0.6194], ["O", 0.6385, 0.6789, 0.7082], ["Sr", 0.0431, 0.7107, 0.8703], ["Sr", 0.5553, 0.7227, 0.7989], ["O", 0.1628, 0.3493, 0.5672], ["O", 0.1365, 0.1239, 0.9258], ["O", 0.3203, 0.8712, 0.8542], ["Sr", 0.5804, 0.0232, 0.8389], ["Sr", 0.2717, 0.45, 0.7697], ["O", 0.1662, 0.091, 0.7058], ["O", 0.2403, 0.6693, 0.7668], ["Sr", 0.019, 0.8576, 0.936], ["Al", 0.8671, 0.488, 0.6504], ["O", 0.6748, 0.334, 0.5675], ["O", 0.2356, 0.7314, 0.7139], ["O", 0.4832, 0.1887, 0.7155], ["Sr", 0.408, 0.4039, 0.8475], ["Sr", 0.9591, 0.356, 0.5928], ["O", 0.5146, 0.2264, 0.8481], ["O", 0.599, 0.5458, 0.8176], ["O", 0.0328, 0.9398, 0.6185], ["Sr", 0.0226, 0.8215, 0.706], ["Sr", 0.6349, 0.4636, 0.7251], ["O", 0.0334, 0.7921, 0.8146], ["O", 0.0688, 0.2252, 0.7838], ["O", 0.9494, 0.5921, 0.7385], ["Al", 0.8253, 0.4969, 0.9554], ["O", 0.4882, 0.4363, 0.8933], ["O", 0.4766, 0.7056, 0.9219], ["O", 0.9342, 0.8428, 0.8899], ["O", 0.7484, 0.4583, 0.6774], ["O", 0.8976, 0.1817, 0.6789], ["Sr", 0.6631, 0.3587, 0.8869], ["Al", 0.8467, 0.1838, 0.6457], ["O", 0.6303, 0.6414, 0.7604], ["Sr", 0.6314, 0.6088, 0.6614], ["O", 0.6206, 0.8123, 0.862], ["O", 0.8106, 0.5374, 0.8571], ["Sr", 0.3189, 0.0698, 0.874], ["Sr", 0.4264, 0.6978, 0.5844], ["Sr", 0.0974, 0.1143, 0.6611], ["O", 0.9464, 0.2169, 0.9213], ["Sr", 0.5235, 0.1205, 0.5958], ["Sr", 0.5273, 0.235, 0.6635], ["Sr", 0.0516, 0.3275, 0.8264], ["O", 0.6377, 0.9097, 0.7375], ["Sr", 0.2504, 0.7471, 0.6632], ["Al", 0.127, 0.6089, 0.739], ["O", 0.0411, 0.5608, 0.5647], ["Sr", 0.2177, 0.2039, 0.5966], ["O", 0.4808, 0.5038, 0.5657], ["Al", 0.492, 0.6727, 0.9541], ["Al", 0.0205, 0.1645, 0.9483], ["O", 0.8624, 0.1662, 0.969], ["Sr", 0.9234, 0.3952, 0.7003], ["Sr", 0.0647, 0.8062, 0.5848], ["O", 0.6489, 0.8161, 0.9681], ["O", 0.1132, 0.4363, 0.7314], ["Sr", 0.7046, 0.3904, 0.8207], ["O", 0.6702, 0.3442, 0.9686], ["O", 0.1778, 0.6934, 0.9054], ["O", 0.8734, 0.6318, 0.6315], ["O", 0.8333, 0.6725, 0.5659], ["O", 0.9921, 0.008, 0.9682], ["O", 0.4741, 0.1253, 0.9124], ["Sr", 0.2479, 0.7623, 0.8106], ["O", 0.3372, 0.1387, 0.5656], ["O", 0.6871, 0.0109, 0.6412], ["Sr", 0.424, 0.9168, 0.7454], ["O", 0.128, 0.8747, 0.663], ["O", 0.4919, 0.5128, 0.9665], ["O", 0.8166, 0.8959, 0.8028], ["O", 0.8343, 0.6563, 0.9674], ["O", 0.5142, 0.0151, 0.9683], ["O", 0.4865, 0.7459, 0.6681], ["Sr", 0.7138, 0.9296, 0.6882], ["Sr", 0.359, 0.868, 0.9344], ["O", 0.2765, 0.5554, 0.8304], ["O", 0.8319, 0.4585, 0.9235], ["Sr", 0.0497, 0.1642, 0.7356], ["O", 0.3374, 0.3424, 0.7363], ["O", 0.0156, 0.997, 0.566], ["O", 0.3348, 0.6646, 0.9681], ["O", 0.8915, 0.8873, 0.7399], ["O", 0.792, 0.3123, 0.6351], ["O", 0.8643, 0.8471, 0.6666], ["Sr", 0.3921, 0.2915, 0.933], ["Al", 0.5413, 0.8291, 0.6369], ["O", 0.8003, 0.2237, 0.8195], ["Sr", 0.8773, 0.7219, 0.7758], ["Sr", 0.0797, 0.0368, 0.8096], ["Sr", 0.8257, 0.9569, 0.5982], ["O", 0.5092, 0.9337, 0.7945], ["O", 0.4079, 0.3606, 0.6843], ["Sr", 0.7763, 0.0717, 0.7825], ["Sr", 0.6461, 0.5076, 0.5964], ["Al", 0.9718, 0.8154, 0.6442], ["O", 0.1604, 0.3214, 0.9665], ["Al", 0.3443, 0.2325, 0.711], ["O", 0.0342, 0.5238, 0.6623], ["O", 0.821, 0.1513, 0.5673], ["O", 0.4451, 0.9347, 0.5637]]}, "definitions": "The barrier for holes is the channel's valence edge less the insulator's, and that for electrons is the insulator's conduction edge less the channel's. By our own rule, the glass's valence edge passes over one filled level for every 20 anions, which in oxides usually puts it 0.2 to 0.7 eV under the highest, and with nitrogen can put it further. Its conduction edge passes over up to as many empty levels that are spread over fewer than ten atoms.", "run_times": ["r²SCAN and HSE06 on the channel's crystal (8 atoms): 8 s on 16 vCPUs (Intel Xeon).", "melt, quench and vibrations of the glass with PET-MAD, 6 runs (105 atoms): 1,555 to 2,218 s each on 4 vCPUs (AMD EPYC).", "r²SCAN relaxation of the glass in the DFT code, 6 runs (105 atoms): 125 to 516 s each on 16 vCPUs (AMD EPYC, Intel Xeon).", "levels of the glass in the DFT code, once with HSE06 and twice with dielectric-dependent PBE0, 6 runs (105 atoms): 268 to 539 s each on 16 vCPUs (AMD EPYC, Intel Xeon).", "melt and quench of the insulator on the channel with PET-MAD, 10 runs (285 atoms): 1,040 to 2,829 s each on 16 vCPUs (AMD EPYC).", "r²SCAN relaxation of the stack in the DFT code, 10 runs (381 atoms): 298 to 1,256 s each on 16 vCPUs (Intel Xeon)."]}